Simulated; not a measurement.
{"formula": "RbLiMgBr4", "space_group": "P2_1/m", "property": "refractive index and optical absorption", "method": {"name": "r²SCAN+rVV10 by independent particles, moved to HSE06's gap, without excitons, local fields, phonons or spin–orbit coupling", "program": "dft", "known_error": "In our tests on 54 crystals with direct gaps over 1.2 eV, it missed the refractive index measured below the gap by 3% on average, while Abbe numbers were about a quarter too high, and absorption near the edge was often only half the measured."}, "notes": ["The onsets rest on HSE06's gap, which is too narrow in such halides, and leave out excitons, which lower a real edge and so take back part of that error. In our tests on five, that gap lay from 1.5 eV under the measured edge of absorption to 0.3 above it.", "The remaining notes are on the crystal's structure and ground state.", "The gap of a halide in r²SCAN+rVV10 is typically 25 to 35% too narrow, by our tests."], "structure": {"cell": {"a": 6.521, "b": 7.52, "c": 8.987, "beta": 103.78}, "sites": [["Rb", "2e", 0.2249, 0.25, 0.074], ["Li", "2e", 0.3097, 0.25, 0.6633], ["Mg", "2e", 0.809, 0.25, 0.6582], ["Br", "2e", 0.4885, 0.25, 0.4455], ["Br", "2e", 0.6409, 0.25, 0.8867], ["Br", "4f", 0.0719, 0.0024, 0.7202]], "relaxed_in": "r²SCAN+rVV10", "starting_structure": "a calculated one from the Alexandria database"}, "values": {"refractive_index_at_long_wavelengths": 1.7, "electronic_permittivity": 2.88, "refractive_index_at_589_nm": 1.73, "refractive_index_at_589_nm_by_polarisation": {"along b": 1.72, "at 18° from c": 1.72, "at 32° from a": 1.74}, "birefringence_at_long_wavelengths": 0.019, "birefringence_at_589_nm": 0.02, "abbe_number": 37, "onset_of_direct_absorption_at_1_per_μm_eV": 5.35, "onset_above_band_gap_eV": 0.22, "onset_of_direct_absorption_at_10_per_μm_eV": 6.39, "direct_absorption_at_589_nm_per_μm": 0, "efficiency_of_an_ideal_solar_cell_0.5_μm_thick_by_direct_absorption_percent": 0.0}, "ground_state": {"method": "r²SCAN+rVV10", "program": "dft", "energy_above_hull_meV_per_atom": 67, "magnetic_order": "none"}, "notes_on_the_results": {"notes": ["Every transition is moved up by 0.58 eV, which makes the least direct gap 5.15 eV, as in HSE06. The band gap in HSE06 is 5.12 eV, and without phonons nothing is absorbed between the two.", "The transition across r²SCAN+rVV10's least direct gap, at Γ, is allowed: its Kane energy 2|p|²/m is 1.65 eV, as a mean over polarisations.", "Some polarisation reaches 1 per μm at 5.17 eV, and at 5.81 eV all of them do, a spread of 0.64 eV. The first polarisation lies along b and the last nearly perpendicular to the bc plane, 90° apart.", "Up to 12 eV, the mean ε₂, smoothed by 0.1 eV, has a peak of 4.6 at 8.4 eV."]}, "run_times": {"this_property": ["HSE06 single point with band energies (14 atoms, 18 k-points, bands at 4 k-points): 15 s on 16 vCPUs (Intel Xeon).", "r²SCAN+rVV10 single point with independent-particle optics (14 atoms, 40 k-points, 125 bands, k·p interpolation between the k-points): 1.7 min on 4 vCPUs (Intel Xeon).", "r²SCAN+rVV10 single point with independent-particle optics (14 atoms, 40 k-points, 1 k-point for the optics, 41 empty bands): 44 s on 4 vCPUs (Intel Xeon).", "Together these used 14 vCPU-minutes."]}}